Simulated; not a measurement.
{"formula": "Pr(NO3)(OH)2", "space_group": "P2_1", "property": "Bader charges", "method": {"name": "r²SCAN+rVV10, with Bader's analysis of the density", "program": "our DFT code", "known_error": "In our tests on ten compounds of lanthanides with 4f in the core, our DFT code's charge on the lanthanide was 0.03 to 0.08 e higher than VASP's, and no other element's differed by more."}, "notes": ["Sites are numbered by element in the order of the structure's list, and are given only where an element's atoms differ by 0.05 e or more.", "A Bader charge is not an oxidation state: in a salt it's usually smaller, and in an alloy it also counts how the atoms share the space.", "Our own script averages the atoms' charges, and gives any maximum of the density on a bond between two like atoms of a non-metal or metalloid to those atoms.", "The remaining notes are on the crystal's structure and ground state.", "Pr is calculated as trivalent, with its 4f electrons held in the core, so their moment and levels are left out. Its PAW file is pslibrary's, regenerated with an added f projector that was set by agreement with VASP.", "Pr's filled 4f level can really lie above the anions' bands, and narrow the gap greatly.", "The gap in r²SCAN+rVV10 is usually too narrow, unless a real 4f level lies inside it."], "values": {"mean_charges_e": {"Pr": 2.32, "N": 0.91, "H": 0.6, "O": -0.88}, "charges_of_unlike_sites_e": {"O1": -1.34, "O2": -0.58, "O3": -0.52, "O4": -0.65, "O5": -1.33}, "mean_basin_volumes_Å3": {"Pr": 16.6, "N": 5.2, "H": 2.0, "O": 13.6}}, "structure": {"cell": {"a": 6.342, "b": 3.882, "c": 7.704, "beta": 98.84}, "sites": [["Pr", "2a", 0.2307, 0, 0.3985], ["N", "2a", 0.2795, 0.3923, 0.0585], ["H", "2a", 0.1118, 0.9955, 0.7657], ["H", "2a", 0.3365, 0.4801, 0.6892], ["O", "2a", 0.0296, 0.0016, 0.6488], ["O", "2a", 0.1602, 0.1337, 0.0573], ["O", "2a", 0.3129, 0.5331, 0.9235], ["O", "2a", 0.3677, 0.5034, 0.2081], ["O", "2a", 0.3773, 0.4945, 0.5734]], "relaxed_in": "r²SCAN+rVV10", "starting_structure": "a guess, made by putting other elements into another crystal's structure, and relaxing or resizing it with learned potentials"}, "ground_state": {"method": "r²SCAN+rVV10", "program": "our DFT code", "energy_above_hull_meV_per_atom": 0, "magnetic_order_without_4f_moments": "none"}, "run_times": {"this_property": ["Our DFT code, r²SCAN+rVV10 single point with Bader charges (18 atoms, 200 k-points): 21 s on 16 vCPUs (Intel Xeon)."]}}